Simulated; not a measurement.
{"formula": "SrGaSn", "space_group": "P3m1", "property": "relaxed structure and formation energy", "method": {"name": "r²SCAN", "program": "dft", "known_error": "On alloys and other crystals with few anions or none in our tests, it missed measured formation enthalpies by 0.05 eV per atom and volumes by 1.5% on average. Its competing phases and elements may have used any of our builds. Put on one zero, their energies agreed within 0.13 meV per atom in nine of ten, but about one magnetic run in fifty ended in another state."}, "notes": ["A learned potential took the relaxation's first steps, and DFT finished it. No distortion of lower symmetry was looked for, except any that an order of spins or orbitals brings, so the crystal may be unstable against one.", "The values with spin–orbit coupling rest on a further run, with no atom moved. All the others leave it out.", "The hull is built from a list of measured and predicted phases of these elements, in the same method. Most of those were relaxed by a learned potential and then loosely by DFT, which in a few left the potential's cell as it was.", "The states at the Fermi level are averaged over about 0.1 eV.", "The formation energy is relative to fcc Sr (ferromagnetic in r²SCAN, unlike the real metal; the moments lower that metal by about 8 meV per Sr atom), α-Ga and grey Sn.", "r²SCAN puts grey tin, the reference for Sn, about 0.1 eV per atom too far below white tin, the metal (against the real difference in Mehl et al., arXiv:2010.07168). So a metal's formation energy can be about 0.1 eV too high for each Sn atom, as our fit to measured intermetallics also finds, with a wide scatter. That changes its energy above the hull only where elemental Sn is a competing phase."], "caution": "Some of these results are doubtful; see the notes after them.", "values": {"formation_energy_eV_per_atom": -0.603, "energy_above_hull_meV_per_atom": 32, "cohesive_energy_eV_per_atom": 3.23, "band_gap_eV": 0.0, "states_at_fermi_level_per_eV_per_atom": 0.37, "unenhanced_sommerfeld_coefficient_mJ_per_K2_per_mol_of_atoms": 0.87, "density_g_per_cm3": 5.3, "volume_Å3_per_atom": 28.83, "magnetic_order": "none", "formation_energy_with_spin_orbit_eV_per_atom": -0.604, "band_gap_with_spin_orbit_eV": 0.0, "states_at_fermi_level_with_spin_orbit_per_eV_per_atom": 0.37, "dimensions_of_bonding": 3, "is_polar": true, "nearest_neighbours_Å": {"Ga–Sn": 2.69, "Sr–Ga": 3.28}, "neighbours": {"Sr": "6 Ga (3 at 3.28 and 3 at 3.91 Å) and 6 Sn (3 at 3.44 and 3 at 3.73 Å)", "Ga": "3 Sn at 2.69 Å and 6 Sr (3 at 3.28 and 3 at 3.91 Å)", "Sn": "3 Ga at 2.69 Å and 6 Sr (3 at 3.44 and 3 at 3.73 Å)"}, "lowest_mixture_of_other_formulas": [{"formula": "Sr2Ga3Sn", "space_group": "Fmmm", "share_of_atoms": 0.667, "formation_energy_eV_per_atom": -0.629, "structure_is_from": "Alexandria"}, {"formula": "SrSn2", "space_group": "P6_3mc", "share_of_atoms": 0.333, "formation_energy_eV_per_atom": -0.604, "structure_is_by_analogy": true}], "energy_above_that_mixture_meV_per_atom": 17}, "measured": ["Measured on SrGaSn (P63/mmc): volume 27.91 Å³/atom (diffraction)."], "structure": {"cell": {"a": 4.508, "c": 4.915}, "sites": [["Sr", "1a", 0, 0, 0], ["Ga", "1b", "1/3", "2/3", 0.4075], ["Sn", "1c", "2/3", "1/3", 0.5438]], "relaxed_in": "r²SCAN", "before_relaxation": {"source": "a calculated one from the Alexandria database", "space_group": "P3m1", "cell": {"a": 4.568, "c": 4.874}, "sites": [["Sr", "1a", 0, 0, 0], ["Ga", "1b", "1/3", "2/3", 0.4007], ["Sn", "1c", "2/3", "1/3", 0.5478]]}}, "notes_on_the_results": {"notes": ["The crystal lies 32 meV per atom above another structure of this formula, a measured one (COD 1539879) in space group P6_3/mmc. That structure has a formation energy of −0.635 eV per atom and 28.4 Å³ per atom, and is listed with 12 atoms in its primitive cell. On its own mesh of k-points, that structure's gap is zero in r²SCAN.", "No moments survive from a start with parallel spins."]}, "run_times": {"relaxation_and_ground_state": ["The learned potential PET-MAD, first guess at the structure, which DFT may not use (3 atoms): 11 s on 4 vCPUs (AMD EPYC).", "r²SCAN single point, 3 runs (3 atoms): from 5 s (448 k-points, light settings) to 6 s (448 k-points, spin-polarised, light settings) on 4 vCPUs (AMD EPYC), summing to 17 s.", "r²SCAN relaxation (3 atoms, 486 k-points, 6 steps): 13 s on 4 vCPUs (AMD EPYC).", "r²SCAN relaxation (3 atoms, 3,150 k-points, 6 steps): 15 s on 16 vCPUs (AMD EPYC).", "r²SCAN single point with band energies (3 atoms, 600 k-points, bands at 326 k-points): 13 s on 4 vCPUs (AMD EPYC).", "r²SCAN single point with density of states (3 atoms, 2,028 k-points): 17 s on 4 vCPUs (AMD EPYC).", "r²SCAN+SOC single point with density of states (3 atoms, 2,028 k-points): 16 s on 16 vCPUs (AMD EPYC).", "Together these used 13 vCPU-minutes."]}}